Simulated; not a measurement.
{"formula": "AgHg2BS4", "space_group": "Pmn2_1", "property": "point defect", "of": {"defect": "F on S's site", "site": ["S", "4b", 0.2088, 0.6784, 0.5848]}, "method": {"name": "HSE06 supercell at one k-point, with the atoms held where r²SCAN left them after a search in PBEsol, and corrected for its size", "program": "VASP 6.6.1, with our DFT code for the band gap and the permittivities, and pydefect 0.10.1 for the correction"}, "notes": ["Only the nearest neighbours are listed, so longer bonds may be left out.", "The remaining notes are on the crystal's structure and ground state.", "r²SCAN puts Cu's and Ag's filled d levels too high, so such a compound's gap is typically 0.6 to 1.1 eV too narrow, and can close."], "structure": {"cell": {"a": 7.796, "b": 6.621, "c": 6.456}, "sites": [["Ag", "2a", 0, 0.148, 0], ["Hg", "4b", 0.2432, 0.2992, 0.4694], ["B", "2a", 0, 0.8108, 0.4944], ["S", "2a", 0, 0.0816, 0.6084], ["S", "2a", 0, 0.8099, 0.1947], ["S", "4b", 0.2088, 0.6784, 0.5848]], "relaxed_in": "r²SCAN", "starting_structure": "a calculated one from the Alexandria database"}, "values": {"host_band_gap_eV": 1.64, "stable_charges": [1, -1], "transition_levels": [{"charges": "+1/-1", "above_valence_band_eV": 1.36, "below_conduction_band_eV": 0.28}]}, "ground_state": {"method": "r²SCAN", "program": "our DFT code", "energy_above_hull_meV_per_atom": 29, "magnetic_order": "none"}, "notes_on_the_results": {"notes": ["Charges from +1 to −3 were calculated, in a supercell of 64 atoms whose images lie 12.1 Å apart. There, at one mean-value k-point, away from Γ, VASP relaxed 21 defect structures with PBEsol, and then, with r²SCAN, the best at each charge that the defect held. A relaxation stops, often at its first step in the second functional, once it is predicted to gain under 4 meV more in the first or 8 meV in the second, and that gain is counted. One that runs out of steps may have up to 50 meV left. The size correction (after Kumagai and Oba) uses a static permittivity of 14 to 23 by axis. Of three sites it is on the one that is lowest at a charge of +1, by 0.16 and 0.26 eV in PBEsol. Its other charges were started only there, and on another site its levels may differ.", "VASP then ran HSE06 on three of the defect's structures and on the perfect cell, with the atoms held. Those are the states that were stable in r²SCAN or might become so, and the hybrid hasn't tested any other charge. The valence-band top is the perfect cell's highest level, moved by r²SCAN's step from its k-point to the true top, and the gap of 1.6 eV is HSE06's by our DFT code. These values leave out spin–orbit coupling, which narrows the ground state's gap by 0.02 eV.", "As the Fermi level rises through the gap, the defect's charge goes from +1 to −1. (+1/−1) lies 1.36 eV above the valence-band top and 0.28 eV below the conduction-band bottom. It takes more than one electron at once (negative U), and there the charge 0 lies 0.28 eV higher by a hydrogen-like estimate.", "Counting from the valence-band top, the study from r²SCAN's energies, in the same gap, has (+1/−1) at 1.12 eV.", "At a charge of +1, it has 1 B at 1.39 Å, where S had 1 B at 1.94 Å, 2 Hg at 2.52 to 2.63 Å and 1 Ag at 2.60 Å (of which 1 Ag is now 3.70 Å away and 2 Hg are now 3.21 to 3.53 Å away), and lies 0.6 Å off the site, and one Hg atom has moved 0.8 Å away from the defect's site. At a charge of −1, it has 1 B at 1.40 Å and 1 Hg at 2.72 Å, where S had 1 B at 1.94 Å, 2 Hg at 2.52 to 2.63 Å and 1 Ag at 2.60 Å (of which 1 Ag is now 3.58 Å away and 1 Hg is now 2.78 Å away), and lies 1.0 Å off the site, and 2 Hg atoms have moved 1.2 to 1.5 Å off their sites."], "on_the_method": {"known_error": "Twenty donors' levels were 0.13 eV from measured ones on average, but the eight deeper than 0.1 eV were 0.3 off and the worst 1.2."}}, "run_times": {"this_property": ["Our DFT code, r²SCAN single point (16 atoms, 36 k-points): 16 s on 4 vCPUs (Intel Xeon 6975P-C).", "Our DFT code, HSE06 single point with band energies (16 atoms, 54 k-points, bands at 2 k-points): 3.2 min on 16 vCPUs (AMD EPYC).", "Our DFT code, r²SCAN single point with band energies (16 atoms, 64 k-points, bands at 4 k-points): 21 s on 4 vCPUs (AMD EPYC).", "Our DFT code, r²SCAN DFPT Γ-point phonons, permittivity and Born charges with their ground state (16 atoms, 72 k-points, 294-point k-mesh for the density and further k-points of its own for the field's response): 2.9 min on 16 vCPUs (AMD EPYC).", "Our DFT code, r²SCAN DFPT Γ-point phonons with their ground state (16 atoms, 256 k-points): 3.3 min on 16 vCPUs (AMD EPYC).", "pydefect, finite-size charge corrections, 28 runs: 2 to 4 s each on 4 vCPUs, summing to 79 s.", "Its runs, timed or not, include those on the perfect crystal, and the semilocal search for the defect's structures."]}}